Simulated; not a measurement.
{"material": "amorphous Zr₈₅Ti₁₅ oxide", "family": "optical oxide films and glasses", "design": {"base": "Zr", "second": "Ti", "second_percent": 15, "third": null, "third_percent": 0, "fourth": null, "fourth_percent": 0}, "nominal_atomic_percent": {"O": 66.67, "Ti": 5.0, "Zr": 28.33}, "method": "One cell of this glass, which learned potentials quenched from the melt and DFT then relaxed. One cell's values scatter about the glass's. Springs kept the hot anions from pairing. So fast a quench leaves more disorder than a real glass has, and the composition may really crystallise or unmix. VASP then calculated the cells in r²SCAN+rVV10 at one k-point, without spin. A cell counts as relaxed if no force is over 0.15 eV/Å. A learned potential proposes how the ions follow a strain or a field, and directions in which it slides are pinned. That can leave one cell's modulus a fifth too high. The moduli are Voigt's averages, an upper bound. Neighbours are counted within 1.32 times the cation's usual distance to its three nearest anions, and their means are over the cations. The mean bond length averages each kind of bond's median. The formation energy is from the elements' crystals and molecules, whose runs had their own cutoff and k-meshes, with no correction. The electrons' responses are plain r²SCAN's. The spectrum is of independent electrons on a finer mesh, with the empty bands raised by HSE06's shift. Tauc's line is fitted where α is 30,000 to 200,000 per cm, and no gap is given where it ends well below the cells' lowest transitions. The index is at 633 nm, from ε∞ in a finite field, with that spectrum's dispersion.", "check_against_measurements": {"summary": "Against measurements on dense films and bulk glasses of oxides and oxynitrides, this method's mean error, and its root-mean-square error in a change, were: density 1% low and 5% (45 cases); Young's modulus 18% low and 21% (29 cases); index 1% high and 3% (34 cases); dielectric constant κ 3% low and 37% (76 cases); Tauc gap 13% low and 23% (31 cases, and 1 with no value). Over amorphous materials of all sorts, they were 1% high and 2% for 50 bond lengths, and 1% high and 13% for 53 coordination numbers. No formation energy or thermal conductivity was compared.", "properties": {"density": {"bar": "met", "least_change_taken_as_resolved": "12%"}, "Young's modulus": {"bar": "missed, with an error in a change of 21% (23% among films), against a bar of 11% and 64% for predicting no change", "least_change_taken_as_resolved": "26%"}, "refractive index": {"bar": "missed, with an error in a change of 4.1% among films, against a bar of 3.5% and 19% for predicting no change", "least_change_taken_as_resolved": "7%"}, "dielectric constant κ": {"bar": "missed, with an error in a change of 37% (45% among films), against a bar of 15% and 90% for predicting no change", "least_change_taken_as_resolved": "57%"}, "Tauc gap": {"bar": "missed, with an error in a change of 23%, against a bar of 9% and 39% for predicting no change", "least_change_taken_as_resolved": "26%"}, "mean bond length": {"bar": "missed, with an error in a change of 2.7% among films, against a bar of 2% and 22% for predicting no change", "least_change_taken_as_resolved": "4%"}, "mean coordination number": {"bar": "missed, with an error in a change of 13% (15% among films), against a bar of 10% and 69% for predicting no change", "least_change_taken_as_resolved": "17%"}}}, "known_limit": "In the comparison with measurements, five of nine films with much La or Zr had a calculated κ of 1.6 to 1.8 times the measured one, though two of LaLuO₃ had a third too little. So a rise in κ that comes from adding either may not be real.", "atoms_in_the_cell": {"O": 66, "Ti": 5, "Zr": 28}, "density_g_per_cm3": 5.457, "youngs_modulus_gpa": 132.569, "mean_coordination": 6.606, "mean_bond_length_angstrom": 2.121, "formation_energy_ev_per_atom": -3.615, "static_dielectric_constant": 27.676, "refractive_index": 2.264, "tauc_gap_ev": 4.335, "bulk_modulus_gpa": 119.623, "shear_modulus_gpa": 50.395, "electronic_dielectric_constant": 4.928, "hse06_gap_between_levels_at_gamma_ev": 4.416, "failures": [], "structure_from_the_learned_potential": {"cubic_cell_side_angstrom": 10.532, "positions_angstrom": {"O": [[6.913, 3.051, 7.082], [9.559, 9.197, 3.052], [9.248, 9.809, 5.812], [1.008, 6.429, 7.776], [1.063, 3.471, 2.166], [6.724, 8.078, 6.947], [6.791, 4.036, 9.507], [4.841, 8.039, 10.218], [9.424, 3.011, 9.309], [4.219, 1.268, 6.635], [1.045, 7.368, 0.368], [2.072, 8.453, 8.703], [1.856, 3.959, 7.722], [9.521, 5.994, 9.485], [1.679, 9.107, 6.147], [0.1, 0.734, 4.352], [1.657, 9.69, 1.208], [1.735, 1.427, 6.487], [7.989, 1.38, 0.267], [6.885, 9.297, 9.251], [0.202, 1.159, 1.326], [3.456, 2.855, 0.957], [5.719, 1.222, 9.54], [8.672, 0.717, 8.196], [2.257, 6.423, 5.306], [4.32, 2.341, 4.189], [2.485, 1.332, 2.848], [4.695, 7.099, 5.302], [3.086, 0.017, 9.592], [1.112, 4.729, 10.101], [9.899, 3.779, 4.098], [9.848, 9.342, 10.467], [3.403, 7.459, 1.703], [5.72, 7.112, 3.025], [3.889, 5.349, 10.431], [1.297, 5.885, 2.937], [6.536, 0.049, 6.754], [7.891, 6.097, 4.068], [0.524, 0.116, 8.261], [10.196, 7.358, 4.979], [1.457, 2.086, 9.795], [6.838, 3.505, 4.097], [4.01, 9.304, 4.118], [7.186, 9.649, 2.144], [4.248, 10.293, 1.241], [9.091, 8.141, 7.722], [4.236, 3.439, 8.253], [7.386, 8.584, 4.607], [5.916, 1.572, 1.955], [4.096, 5.225, 3.117], [8.96, 4.293, 1.252], [9.486, 6.997, 1.682], [6.663, 6.381, 8.875], [4.817, 4.171, 5.881], [9.585, 5.351, 6.389], [7.009, 5.468, 6.235], [6.99, 7.083, 0.826], [2.008, 3.804, 4.79], [8.74, 1.725, 2.84], [9.923, 2.978, 6.814], [8.205, 1.654, 5.394], [4.346, 6.411, 7.919], [6.35, 4.687, 1.534], [4.206, 8.958, 7.267], [1.524, 8.501, 3.43], [6.093, 0.329, 4.345]], "Ti": [[0.434, 9.032, 4.698], [0.033, 2.043, 2.967], [7.803, 9.635, 7.709], [0.061, 8.697, 1.459], [5.614, 7.806, 8.562]], "Zr": [[2.761, 7.309, 7.023], [2.607, 10.456, 7.633], [0.254, 5.343, 1.267], [7.752, 7.72, 2.65], [3.072, 3.029, 6.392], [2.907, 8.625, 0.07], [2.359, 1.085, 0.754], [6.264, 10.53, 0.491], [5.85, 5.483, 4.384], [7.289, 2.164, 8.957], [7.838, 5.487, 10.512], [3.257, 7.341, 3.684], [5.699, 4.785, 7.79], [10.229, 1.021, 6.525], [5.523, 9.097, 5.543], [0.593, 5.389, 4.732], [0.072, 7.768, 8.996], [2.897, 3.809, 9.733], [2.981, 3.475, 2.974], [5.905, 1.928, 5.652], [8.456, 3.76, 5.521], [10.526, 4.464, 8.248], [7.313, 2.974, 2.027], [10.079, 1.157, 9.893], [4.378, 0.523, 3.116], [8.363, 7.106, 5.953], [5.041, 6.319, 1.185], [8.272, 0.032, 4.042]]}}, "structure_relaxed_by_dft": {"cubic_cell_side_angstrom": 10.542, "positions_angstrom": {"O": [[6.917, 3.041, 7.094], [9.559, 9.222, 3.04], [9.271, 9.798, 5.787], [1.007, 6.433, 7.797], [1.037, 3.457, 2.177], [6.723, 8.093, 6.96], [6.827, 4.038, 9.49], [4.859, 8.059, 10.229], [9.445, 2.987, 9.343], [4.226, 1.262, 6.638], [1.049, 7.359, 0.372], [2.066, 8.467, 8.704], [1.862, 3.977, 7.73], [9.535, 5.999, 9.52], [1.688, 9.11, 6.121], [0.109, 0.73, 4.349], [1.667, 9.702, 1.182], [1.728, 1.441, 6.511], [8.059, 1.213, 0.167], [6.88, 9.319, 9.245], [0.226, 1.145, 1.308], [3.441, 2.885, 0.971], [5.729, 1.275, 9.589], [8.696, 0.708, 8.145], [2.246, 6.436, 5.306], [4.329, 2.361, 4.187], [2.498, 1.334, 2.841], [4.683, 7.119, 5.309], [3.1, 0.0, 9.596], [1.111, 4.713, 10.128], [9.873, 3.801, 4.12], [9.878, 9.316, 10.486], [3.4, 7.464, 1.696], [5.719, 7.12, 3.027], [3.933, 5.362, 10.403], [1.309, 5.86, 2.935], [6.539, 0.049, 6.75], [7.866, 6.106, 4.094], [0.519, 0.084, 8.237], [10.191, 7.368, 4.964], [1.489, 2.068, 9.779], [6.822, 3.53, 4.141], [4.013, 9.322, 4.097], [7.176, 9.662, 2.17], [4.271, 10.313, 1.232], [9.096, 8.15, 7.739], [4.24, 3.43, 8.26], [7.376, 8.593, 4.62], [5.98, 1.587, 1.955], [4.095, 5.238, 3.135], [8.943, 4.304, 1.281], [9.509, 7.006, 1.725], [6.65, 6.395, 8.904], [4.814, 4.196, 5.902], [9.601, 5.37, 6.401], [7.022, 5.481, 6.28], [7.012, 7.095, 0.831], [2.004, 3.81, 4.803], [8.754, 1.708, 2.798], [9.923, 2.987, 6.844], [8.219, 1.661, 5.38], [4.353, 6.426, 7.909], [6.331, 4.689, 1.496], [4.209, 8.969, 7.276], [1.484, 8.5, 3.389], [6.1, 0.335, 4.345]], "Ti": [[0.428, 9.047, 4.706], [0.042, 2.02, 2.936], [7.812, 9.647, 7.715], [0.081, 8.69, 1.492], [5.604, 7.816, 8.562]], "Zr": [[2.748, 7.304, 7.033], [2.614, 10.467, 7.642], [0.235, 5.344, 1.272], [7.749, 7.728, 2.663], [3.074, 3.029, 6.403], [2.916, 8.627, 0.067], [2.388, 1.085, 0.742], [6.309, 10.535, 0.47], [5.82, 5.521, 4.437], [7.331, 2.164, 8.978], [7.83, 5.49, 10.514], [3.238, 7.365, 3.676], [5.694, 4.782, 7.817], [10.229, 1.027, 6.504], [5.513, 9.118, 5.548], [0.581, 5.391, 4.744], [0.071, 7.785, 9.024], [2.903, 3.819, 9.743], [2.98, 3.487, 2.994], [5.911, 1.926, 5.667], [8.457, 3.782, 5.572], [0.0, 4.465, 8.27], [7.304, 3.051, 2.156], [10.103, 1.108, 9.882], [4.405, 0.536, 3.098], [8.368, 7.126, 5.97], [5.048, 6.344, 1.181], [8.26, 0.035, 4.027]]}}, "run_times": ["melt and quench on the learned potential PET-MAD-S 1.6 (with VASP's single points, to correct its pressure), 6 runs (99 atoms): 7,423 to 11,488 s each on 4 vCPUs (AMD EPYC).", "r²SCAN+rVV10 relaxation in VASP, 6 runs (99 atoms): 463 to 1,003 s each on 16 vCPUs (AMD EPYC, Intel Xeon).", "r²SCAN response to a field in VASP, 4 runs (99 atoms): 1,675 to 2,412 s each on 16 vCPUs (AMD EPYC, Intel Xeon).", "r²SCAN+rVV10 force constants in VASP, 4 runs (99 atoms): 513 to 1,324 s each on 16 vCPUs (AMD EPYC, Intel Xeon).", "r²SCAN+rVV10 elastic constants in VASP, 6 runs (99 atoms): 853 to 1,987 s each on 16 vCPUs (AMD EPYC, Intel Xeon).", "HSE06 levels in VASP, 4 runs (99 atoms): 273 to 326 s each on 16 vCPUs (AMD EPYC).", "r²SCAN optical spectrum in VASP, 4 runs (99 atoms): 637 to 1,588 s each on 16 vCPUs (AMD EPYC, Intel Xeon)."]}